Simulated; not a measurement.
{"series": "on α-cristobalite SiO₂(101) with 4.9 single silanols per nm²: first NbL₅ binds at O–H and loses L as HL; and in this step NH₃ replaces the grafted group's L with NH₂, releasing HL", "what_changes": "the ligand L", "about": "These values are gathered from the members' own records, and the series may have further members that aren't given here. A pair of members is compared in the methods that have both. The methods disagree on it if two put it in opposite orders, each by more than any stated margin, and it's otherwise too close to tell if one is within that margin. Signs are counted likewise. A percentage is null where the mean size is within the margin. Agreement between methods doesn't show that they're right.", "quantities": [{"quantity": "the barrier from the lowest earlier minimum on the surface to the saddle, in eV", "methods_and_checks": ["Plane-wave PAW DFT on slabs in VASP 6.6.1, with no zero-point terms. A learned potential proposed the structures, r²SCAN+rVV10 converged them, and any other method is a single point on those. This sort of step missed our check against measurements. Against 4 measured apparent activation energies, of silanes with silica's OH and of water with Al–CH₃, with zero-point terms added, r²SCAN+rVV10 was off by 0.27 eV on average (31% of their mean size), and too low in 2. On the same structures the error was 0.26 eV (30%) in HSE06-D3(BJ), 0.28 eV (33%) in rev-vdW-DF2, 0.48 eV (56%) in RPBE. Of 5 differences over 0.3 eV between those cases, r²SCAN+rVV10 had the right sign in 3, and was off by 0.45 eV (55%) on average. One reference was measured in supercritical CO₂, and one is our slope through two measured rates. No barrier of a metal precursor, or on a nitride, was checked. As a rough test of energies, one molecule's ligand exchanges in r²SCAN+rVV10 released this share of a whole cycle's measured heat, which includes the film's condensation: 72% for Al₂O₃. These checks, and any counts of repeated searches, are from calculations in our DFT code, another code. On our DFT code's structures for 81 cases, VASP's barriers and energies differed from that code's by a mean 0.016 eV in r²SCAN+rVV10 (1.4% of their mean size), by 0.009 eV or less in HSE06-D3(BJ) and RPBE (under 1%), and by 0.031 eV in rev-vdW-DF2 (3%). In the 38 quickest of 64 cases that were repeated whole, r²SCAN+rVV10's values differed by a median 0.013 eV (1%). But three of those searches ended with another path or site, and had values up to fourfold, or 1.5 eV, apart. RPBE has no dispersion term, so can put a state that dispersion binds, as it does a large adsorbed molecule, far too high. The methods' agreement is therefore also counted without it. A value “on a cluster” is a hybrid's on the slab, corrected to the named method on a cluster that is cut from it, and so isn't independent of that hybrid's."], "members": [{"member": "Cl", "r²SCAN+rVV10": 1.52, "CCSD(T) on a cluster": 1.62, "HSE06-D3(BJ)": 1.55, "rev-vdW-DF2": 1.47, "RPBE": 1.52, "ωB97M-V on a cluster": 1.6}, {"member": "F", "r²SCAN+rVV10": 1.46, "CCSD(T) on a cluster": 1.54, "HSE06-D3(BJ)": 1.49, "rev-vdW-DF2": 1.43, "RPBE": 1.54, "ωB97M-V on a cluster": 1.55}], "agreement": {"margin": 0.03, "all methods but CCSD(T) on a cluster and RPBE and ωB97M-V on a cluster": {"on_each_member's_sign": {"agree": 2, "disagree": 0}, "on_each_pair's_order": {"agree": 1, "disagree": 0}}, "all methods": {"on_each_member's_sign": {"agree": 2, "disagree": 0}, "on_each_pair's_order": {"agree": 0, "disagree": 0, "too_close_to_tell": 1}}, "HSE06-D3(BJ) against r²SCAN+rVV10": {"on_each_member's_sign": {"agree": 2, "disagree": 0}, "on_each_pair's_order": {"agree": 1, "disagree": 0}, "mean_difference": 0.03, "mean_absolute_difference_as_percent_of_the_mean_size": 2.0, "mean_absolute_difference_in_changes_between_members_as_percent_of_their_mean_size": 0.0}, "rev-vdW-DF2 against r²SCAN+rVV10": {"on_each_member's_sign": {"agree": 2, "disagree": 0}, "on_each_pair's_order": {"agree": 1, "disagree": 0}, "mean_difference": -0.04, "mean_absolute_difference_as_percent_of_the_mean_size": 2.7, "mean_absolute_difference_in_changes_between_members_as_percent_of_their_mean_size": 33.3}, "CCSD(T) on a cluster against r²SCAN+rVV10": {"on_each_member's_sign": {"agree": 2, "disagree": 0}, "on_each_pair's_order": {"agree": 1, "disagree": 0}, "mean_difference": 0.09, "mean_absolute_difference_as_percent_of_the_mean_size": 6.0, "mean_absolute_difference_in_changes_between_members_as_percent_of_their_mean_size": 33.3}, "RPBE against r²SCAN+rVV10": {"on_each_member's_sign": {"agree": 2, "disagree": 0}, "on_each_pair's_order": {"agree": 0, "disagree": 0, "too_close_to_tell": 1}, "mean_difference": 0.04, "mean_absolute_difference_as_percent_of_the_mean_size": 2.7, "mean_absolute_difference_in_changes_between_members_as_percent_of_their_mean_size": 133.3}, "ωB97M-V on a cluster against r²SCAN+rVV10": {"on_each_member's_sign": {"agree": 2, "disagree": 0}, "on_each_pair's_order": {"agree": 1, "disagree": 0}, "mean_difference": 0.085, "mean_absolute_difference_as_percent_of_the_mean_size": 5.7, "mean_absolute_difference_in_changes_between_members_as_percent_of_their_mean_size": 16.7}}}, {"quantity": "the largest rise on the whole way from the reactants to the products, any desorption included, in eV", "methods_and_checks": ["Plane-wave PAW DFT on slabs in VASP 6.6.1, with no zero-point terms. A learned potential proposed the structures, r²SCAN+rVV10 converged them, and any other method is a single point on those. This sort of step missed our check against measurements. Against 4 measured apparent activation energies, of silanes with silica's OH and of water with Al–CH₃, with zero-point terms added, r²SCAN+rVV10 was off by 0.27 eV on average (31% of their mean size), and too low in 2. On the same structures the error was 0.26 eV (30%) in HSE06-D3(BJ), 0.28 eV (33%) in rev-vdW-DF2, 0.48 eV (56%) in RPBE. Of 5 differences over 0.3 eV between those cases, r²SCAN+rVV10 had the right sign in 3, and was off by 0.45 eV (55%) on average. One reference was measured in supercritical CO₂, and one is our slope through two measured rates. No barrier of a metal precursor, or on a nitride, was checked. As a rough test of energies, one molecule's ligand exchanges in r²SCAN+rVV10 released this share of a whole cycle's measured heat, which includes the film's condensation: 72% for Al₂O₃. These checks, and any counts of repeated searches, are from calculations in our DFT code, another code. On our DFT code's structures for 81 cases, VASP's barriers and energies differed from that code's by a mean 0.016 eV in r²SCAN+rVV10 (1.4% of their mean size), by 0.009 eV or less in HSE06-D3(BJ) and RPBE (under 1%), and by 0.031 eV in rev-vdW-DF2 (3%). In the 38 quickest of 64 cases that were repeated whole, r²SCAN+rVV10's values differed by a median 0.013 eV (1%). But three of those searches ended with another path or site, and had values up to fourfold, or 1.5 eV, apart. RPBE has no dispersion term, so can put a state that dispersion binds, as it does a large adsorbed molecule, far too high. The methods' agreement is therefore also counted without it. A value “on a cluster” is a hybrid's on the slab, corrected to the named method on a cluster that is cut from it, and so isn't independent of that hybrid's."], "members": [{"member": "Cl", "r²SCAN+rVV10": 1.91, "CCSD(T) on a cluster": 1.77, "HSE06-D3(BJ)": 1.85, "rev-vdW-DF2": 1.78, "RPBE": 1.52, "ωB97M-V on a cluster": 1.8}, {"member": "F", "r²SCAN+rVV10": 1.99, "CCSD(T) on a cluster": 1.89, "HSE06-D3(BJ)": 1.96, "rev-vdW-DF2": 1.87, "RPBE": 1.82, "ωB97M-V on a cluster": 1.97}], "agreement": {"margin": 0.03, "all methods but CCSD(T) on a cluster and RPBE and ωB97M-V on a cluster": {"on_each_member's_sign": {"agree": 2, "disagree": 0}, "on_each_pair's_order": {"agree": 1, "disagree": 0}}, "all methods": {"on_each_member's_sign": {"agree": 2, "disagree": 0}, "on_each_pair's_order": {"agree": 1, "disagree": 0}}, "HSE06-D3(BJ) against r²SCAN+rVV10": {"on_each_member's_sign": {"agree": 2, "disagree": 0}, "on_each_pair's_order": {"agree": 1, "disagree": 0}, "mean_difference": -0.045, "mean_absolute_difference_as_percent_of_the_mean_size": 2.3, "mean_absolute_difference_in_changes_between_members_as_percent_of_their_mean_size": 37.5}, "rev-vdW-DF2 against r²SCAN+rVV10": {"on_each_member's_sign": {"agree": 2, "disagree": 0}, "on_each_pair's_order": {"agree": 1, "disagree": 0}, "mean_difference": -0.125, "mean_absolute_difference_as_percent_of_the_mean_size": 6.4, "mean_absolute_difference_in_changes_between_members_as_percent_of_their_mean_size": 12.5}, "CCSD(T) on a cluster against r²SCAN+rVV10": {"on_each_member's_sign": {"agree": 2, "disagree": 0}, "on_each_pair's_order": {"agree": 1, "disagree": 0}, "mean_difference": -0.12, "mean_absolute_difference_as_percent_of_the_mean_size": 6.2, "mean_absolute_difference_in_changes_between_members_as_percent_of_their_mean_size": 50.0}, "RPBE against r²SCAN+rVV10": {"on_each_member's_sign": {"agree": 2, "disagree": 0}, "on_each_pair's_order": {"agree": 1, "disagree": 0}, "mean_difference": -0.28, "mean_absolute_difference_as_percent_of_the_mean_size": 14.4, "mean_absolute_difference_in_changes_between_members_as_percent_of_their_mean_size": 275.0}, "ωB97M-V on a cluster against r²SCAN+rVV10": {"on_each_member's_sign": {"agree": 2, "disagree": 0}, "on_each_pair's_order": {"agree": 1, "disagree": 0}, "mean_difference": -0.065, "mean_absolute_difference_as_percent_of_the_mean_size": 3.3, "mean_absolute_difference_in_changes_between_members_as_percent_of_their_mean_size": 112.5}}}, {"quantity": "the saddle's energy from the gas, in eV", "methods_and_checks": ["Plane-wave PAW DFT on slabs in VASP 6.6.1, with no zero-point terms. A learned potential proposed the structures, r²SCAN+rVV10 converged them, and any other method is a single point on those. This sort of step missed our check against measurements. Against 4 measured apparent activation energies, of silanes with silica's OH and of water with Al–CH₃, with zero-point terms added, r²SCAN+rVV10 was off by 0.27 eV on average (31% of their mean size), and too low in 2. On the same structures the error was 0.26 eV (30%) in HSE06-D3(BJ), 0.28 eV (33%) in rev-vdW-DF2, 0.48 eV (56%) in RPBE. Of 5 differences over 0.3 eV between those cases, r²SCAN+rVV10 had the right sign in 3, and was off by 0.45 eV (55%) on average. One reference was measured in supercritical CO₂, and one is our slope through two measured rates. No barrier of a metal precursor, or on a nitride, was checked. As a rough test of energies, one molecule's ligand exchanges in r²SCAN+rVV10 released this share of a whole cycle's measured heat, which includes the film's condensation: 72% for Al₂O₃. These checks, and any counts of repeated searches, are from calculations in our DFT code, another code. On our DFT code's structures for 81 cases, VASP's barriers and energies differed from that code's by a mean 0.016 eV in r²SCAN+rVV10 (1.4% of their mean size), by 0.009 eV or less in HSE06-D3(BJ) and RPBE (under 1%), and by 0.031 eV in rev-vdW-DF2 (3%). In the 38 quickest of 64 cases that were repeated whole, r²SCAN+rVV10's values differed by a median 0.013 eV (1%). But three of those searches ended with another path or site, and had values up to fourfold, or 1.5 eV, apart. RPBE has no dispersion term, so can put a state that dispersion binds, as it does a large adsorbed molecule, far too high. The methods' agreement is therefore also counted without it. A value “on a cluster” is a hybrid's on the slab, corrected to the named method on a cluster that is cut from it, and so isn't independent of that hybrid's."], "members": [{"member": "Cl", "r²SCAN+rVV10": 0.08, "CCSD(T) on a cluster": 0.18, "HSE06-D3(BJ)": 0.06, "rev-vdW-DF2": 0.11, "RPBE": 0.42, "ωB97M-V on a cluster": 0.16}, {"member": "F", "r²SCAN+rVV10": 0.42, "CCSD(T) on a cluster": 0.5, "HSE06-D3(BJ)": 0.41, "rev-vdW-DF2": 0.44, "RPBE": 0.8, "ωB97M-V on a cluster": 0.51}], "agreement": {"margin": 0.03, "all methods but CCSD(T) on a cluster and RPBE and ωB97M-V on a cluster": {"on_each_member's_sign": {"agree": 2, "disagree": 0}, "on_each_pair's_order": {"agree": 1, "disagree": 0}}, "all methods": {"on_each_member's_sign": {"agree": 2, "disagree": 0}, "on_each_pair's_order": {"agree": 1, "disagree": 0}}, "HSE06-D3(BJ) against r²SCAN+rVV10": {"on_each_member's_sign": {"agree": 2, "disagree": 0}, "on_each_pair's_order": {"agree": 1, "disagree": 0}, "mean_difference": -0.015, "mean_absolute_difference_as_percent_of_the_mean_size": 6.0, "mean_absolute_difference_in_changes_between_members_as_percent_of_their_mean_size": 2.9}, "rev-vdW-DF2 against r²SCAN+rVV10": {"on_each_member's_sign": {"agree": 2, "disagree": 0}, "on_each_pair's_order": {"agree": 1, "disagree": 0}, "mean_difference": 0.025, "mean_absolute_difference_as_percent_of_the_mean_size": 10.0, "mean_absolute_difference_in_changes_between_members_as_percent_of_their_mean_size": 2.9}, "CCSD(T) on a cluster against r²SCAN+rVV10": {"on_each_member's_sign": {"agree": 2, "disagree": 0}, "on_each_pair's_order": {"agree": 1, "disagree": 0}, "mean_difference": 0.09, "mean_absolute_difference_as_percent_of_the_mean_size": 36.0, "mean_absolute_difference_in_changes_between_members_as_percent_of_their_mean_size": 5.9}, "RPBE against r²SCAN+rVV10": {"on_each_member's_sign": {"agree": 2, "disagree": 0}, "on_each_pair's_order": {"agree": 1, "disagree": 0}, "mean_difference": 0.36, "mean_absolute_difference_as_percent_of_the_mean_size": 144.0, "mean_absolute_difference_in_changes_between_members_as_percent_of_their_mean_size": 11.8}, "ωB97M-V on a cluster against r²SCAN+rVV10": {"on_each_member's_sign": {"agree": 2, "disagree": 0}, "on_each_pair's_order": {"agree": 1, "disagree": 0}, "mean_difference": 0.085, "mean_absolute_difference_as_percent_of_the_mean_size": 34.0, "mean_absolute_difference_in_changes_between_members_as_percent_of_their_mean_size": 2.9}}}, {"quantity": "the adsorption energy, in eV", "methods_and_checks": ["Plane-wave PAW DFT on slabs in VASP 6.6.1, with no zero-point terms. A learned potential proposed the structures, r²SCAN+rVV10 converged them, and any other method is a single point on those. This sort of step missed our check against measurements. Against 4 measured apparent activation energies, of silanes with silica's OH and of water with Al–CH₃, with zero-point terms added, r²SCAN+rVV10 was off by 0.27 eV on average (31% of their mean size), and too low in 2. On the same structures the error was 0.26 eV (30%) in HSE06-D3(BJ), 0.28 eV (33%) in rev-vdW-DF2, 0.48 eV (56%) in RPBE. Of 5 differences over 0.3 eV between those cases, r²SCAN+rVV10 had the right sign in 3, and was off by 0.45 eV (55%) on average. One reference was measured in supercritical CO₂, and one is our slope through two measured rates. No barrier of a metal precursor, or on a nitride, was checked. As a rough test of energies, one molecule's ligand exchanges in r²SCAN+rVV10 released this share of a whole cycle's measured heat, which includes the film's condensation: 72% for Al₂O₃. These checks, and any counts of repeated searches, are from calculations in our DFT code, another code. On our DFT code's structures for 81 cases, VASP's barriers and energies differed from that code's by a mean 0.016 eV in r²SCAN+rVV10 (1.4% of their mean size), by 0.009 eV or less in HSE06-D3(BJ) and RPBE (under 1%), and by 0.031 eV in rev-vdW-DF2 (3%). In the 38 quickest of 64 cases that were repeated whole, r²SCAN+rVV10's values differed by a median 0.013 eV (1%). But three of those searches ended with another path or site, and had values up to fourfold, or 1.5 eV, apart. RPBE has no dispersion term, so can put a state that dispersion binds, as it does a large adsorbed molecule, far too high. The methods' agreement is therefore also counted without it. A value “on a cluster” is a hybrid's on the slab, corrected to the named method on a cluster that is cut from it, and so isn't independent of that hybrid's."], "members": [{"member": "Cl", "note": "In its adsorbed state a bond of the surface's own has already changed.", "r²SCAN+rVV10": -1.44, "CCSD(T) on a cluster": -1.44, "HSE06-D3(BJ)": -1.49, "rev-vdW-DF2": -1.35, "RPBE": -1.1, "ωB97M-V on a cluster": -1.44}, {"member": "F", "note": "In its adsorbed state a bond of the surface's own has already changed.", "r²SCAN+rVV10": -1.04, "CCSD(T) on a cluster": -1.04, "HSE06-D3(BJ)": -1.08, "rev-vdW-DF2": -0.99, "RPBE": -0.74, "ωB97M-V on a cluster": -1.04}], "agreement": {"margin": 0.03, "all methods but CCSD(T) on a cluster and RPBE and ωB97M-V on a cluster": {"on_each_member's_sign": {"agree": 2, "disagree": 0}, "on_each_pair's_order": {"agree": 1, "disagree": 0}}, "all methods": {"on_each_member's_sign": {"agree": 2, "disagree": 0}, "on_each_pair's_order": {"agree": 1, "disagree": 0}}, "HSE06-D3(BJ) against r²SCAN+rVV10": {"on_each_member's_sign": {"agree": 2, "disagree": 0}, "on_each_pair's_order": {"agree": 1, "disagree": 0}, "mean_difference": -0.045, "mean_absolute_difference_as_percent_of_the_mean_size": 3.6, "mean_absolute_difference_in_changes_between_members_as_percent_of_their_mean_size": 2.5}, "rev-vdW-DF2 against r²SCAN+rVV10": {"on_each_member's_sign": {"agree": 2, "disagree": 0}, "on_each_pair's_order": {"agree": 1, "disagree": 0}, "mean_difference": 0.07, "mean_absolute_difference_as_percent_of_the_mean_size": 5.6, "mean_absolute_difference_in_changes_between_members_as_percent_of_their_mean_size": 10.0}, "CCSD(T) on a cluster against r²SCAN+rVV10": {"on_each_member's_sign": {"agree": 2, "disagree": 0}, "on_each_pair's_order": {"agree": 1, "disagree": 0}, "mean_difference": 0.0, "mean_absolute_difference_as_percent_of_the_mean_size": 0.0, "mean_absolute_difference_in_changes_between_members_as_percent_of_their_mean_size": 0.0}, "RPBE against r²SCAN+rVV10": {"on_each_member's_sign": {"agree": 2, "disagree": 0}, "on_each_pair's_order": {"agree": 1, "disagree": 0}, "mean_difference": 0.32, "mean_absolute_difference_as_percent_of_the_mean_size": 25.8, "mean_absolute_difference_in_changes_between_members_as_percent_of_their_mean_size": 10.0}, "ωB97M-V on a cluster against r²SCAN+rVV10": {"on_each_member's_sign": {"agree": 2, "disagree": 0}, "on_each_pair's_order": {"agree": 1, "disagree": 0}, "mean_difference": 0.0, "mean_absolute_difference_as_percent_of_the_mean_size": 0.0, "mean_absolute_difference_in_changes_between_members_as_percent_of_their_mean_size": 0.0}}}, {"quantity": "the reaction energy, in eV", "methods_and_checks": ["Plane-wave PAW DFT on slabs in VASP 6.6.1, with no zero-point terms. A learned potential proposed the structures, r²SCAN+rVV10 converged them, and any other method is a single point on those. This sort of step missed our check against measurements. Against 4 measured apparent activation energies, of silanes with silica's OH and of water with Al–CH₃, with zero-point terms added, r²SCAN+rVV10 was off by 0.27 eV on average (31% of their mean size), and too low in 2. On the same structures the error was 0.26 eV (30%) in HSE06-D3(BJ), 0.28 eV (33%) in rev-vdW-DF2, 0.48 eV (56%) in RPBE. Of 5 differences over 0.3 eV between those cases, r²SCAN+rVV10 had the right sign in 3, and was off by 0.45 eV (55%) on average. One reference was measured in supercritical CO₂, and one is our slope through two measured rates. No barrier of a metal precursor, or on a nitride, was checked. As a rough test of energies, one molecule's ligand exchanges in r²SCAN+rVV10 released this share of a whole cycle's measured heat, which includes the film's condensation: 72% for Al₂O₃. These checks, and any counts of repeated searches, are from calculations in our DFT code, another code. On our DFT code's structures for 81 cases, VASP's barriers and energies differed from that code's by a mean 0.016 eV in r²SCAN+rVV10 (1.4% of their mean size), by 0.009 eV or less in HSE06-D3(BJ) and RPBE (under 1%), and by 0.031 eV in rev-vdW-DF2 (3%). In the 38 quickest of 64 cases that were repeated whole, r²SCAN+rVV10's values differed by a median 0.013 eV (1%). But three of those searches ended with another path or site, and had values up to fourfold, or 1.5 eV, apart. RPBE has no dispersion term, so can put a state that dispersion binds, as it does a large adsorbed molecule, far too high. The methods' agreement is therefore also counted without it. A value “on a cluster” is a hybrid's on the slab, corrected to the named method on a cluster that is cut from it, and so isn't independent of that hybrid's."], "members": [{"member": "Cl", "note": "In RPBE another of its products lies lower.", "r²SCAN+rVV10": 0.39, "HSE06-D3(BJ)": 0.36, "rev-vdW-DF2": 0.39, "RPBE": 0.39}, {"member": "F", "r²SCAN+rVV10": 0.74, "HSE06-D3(BJ)": 0.63, "rev-vdW-DF2": 0.69, "RPBE": 0.8}], "agreement": {"margin": 0.03, "all methods but RPBE": {"on_each_member's_sign": {"agree": 2, "disagree": 0}, "on_each_pair's_order": {"agree": 1, "disagree": 0}}, "all methods": {"on_each_member's_sign": {"agree": 2, "disagree": 0}, "on_each_pair's_order": {"agree": 1, "disagree": 0}}, "HSE06-D3(BJ) against r²SCAN+rVV10": {"on_each_member's_sign": {"agree": 2, "disagree": 0}, "on_each_pair's_order": {"agree": 1, "disagree": 0}, "mean_difference": -0.07, "mean_absolute_difference_as_percent_of_the_mean_size": 12.4, "mean_absolute_difference_in_changes_between_members_as_percent_of_their_mean_size": 22.9}, "rev-vdW-DF2 against r²SCAN+rVV10": {"on_each_member's_sign": {"agree": 2, "disagree": 0}, "on_each_pair's_order": {"agree": 1, "disagree": 0}, "mean_difference": -0.025, "mean_absolute_difference_as_percent_of_the_mean_size": 4.4, "mean_absolute_difference_in_changes_between_members_as_percent_of_their_mean_size": 14.3}, "RPBE against r²SCAN+rVV10": {"on_each_member's_sign": {"agree": 2, "disagree": 0}, "on_each_pair's_order": {"agree": 1, "disagree": 0}, "mean_difference": 0.03, "mean_absolute_difference_as_percent_of_the_mean_size": 5.3, "mean_absolute_difference_in_changes_between_members_as_percent_of_their_mean_size": 17.1}}}]}